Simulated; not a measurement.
{"formula": "PrTaO4", "space_group": "P2_1/c", "property": "effective masses", "method": {"name": "r²SCAN without spin–orbit coupling or phonons, as the bare bands' conductivity masses, averaged over each edge's carriers at 300 K", "program": "Our DFT code and BoltzTraP2 26.3.1"}, "notes": ["A carrier's mass is the harmonic mean over directions.", "The distance to the next band is the least at one k-point, among the states within 0.1 eV of the edge.", "Spin–orbit coupling on its heavy atoms can change the masses markedly.", "Real 4f levels, which are left out, can lie within the gap, and then take the place of a band edge.", "Coordinates of k are in the reciprocal axes of the conventional cell.", "The remaining notes are on the crystal's structure and ground state.", "A real form can lie above another if it is made at high pressure or temperature. DFT can also misrank two forms, as r²SCAN puts rutile above anatase, and hcp Co above bcc.", "Pr is calculated as trivalent, with its 4f electrons held in the core, so their moment and levels are left out. Its PAW file is pslibrary's, regenerated with an added f projector that was set by agreement with VASP.", "Pr's filled 4f level can really lie above the anions' bands, and narrow the gap greatly.", "The gap in r²SCAN is usually too narrow, unless a real 4f level lies inside it.", "The ground state's values with spin–orbit coupling are our DFT code's without it, plus the changes that VASP finds in r²SCAN, since our DFT code can't add it with our PAW files that hold 4f electrons in the core."], "caution": "Some of these results are doubtful; see the notes after them.", "values": {"electron_mass_mₑ": 1.3, "electron_masses_by_direction_mₑ": {"at 5° from c": 0.6, "along b": 3.0, "at 5° from the normal to the bc plane": 3.9}, "electron_density_of_states_mass_mₑ": 3.1, "effective_density_of_conduction_states_at_300_K_per_cm3": 1.4e+20, "conduction_bottom_at": "zone-boundary point k = (0.5, 0.5, 0)", "distance_to_the_next_conduction_band_eV": 0.0, "hole_mass_mₑ": 4.2, "hole_masses_by_direction_mₑ": {"along b": 3.6, "at 7° from [101]": 3.8, "at 7° from [10−1]": 5.5}, "hole_density_of_states_mass_mₑ": 6.4, "effective_density_of_valence_states_at_300_K_per_cm3": 4.1e+20, "valence_top_at": "near k = (0.24, 0, −0.32)", "distance_to_the_next_valence_band_eV": 0.0}, "structure": {"cell": {"a": 7.638, "b": 5.536, "c": 7.766, "beta": 100.51}, "sites": [["Pr", "4e", 0.1544, 0.2236, 0.4008], ["Ta", "4e", 0.334, 0.7324, 0.195], ["O", "4e", 0.1176, 0.5161, 0.17], ["O", "4e", 0.1684, 0.5107, 0.6321], ["O", "4e", 0.3336, 0.6562, 0.9457], ["O", "4e", 0.443, 0.0896, 0.7946]], "relaxed_in": "r²SCAN", "starting_structure": "a calculated one from the Materials Project"}, "ground_state": {"method": "r²SCAN", "program": "our DFT code", "energy_above_hull_meV_per_atom": 14, "magnetic_order_without_4f_moments": "none"}, "notes_on_the_results": {"notes": ["The remaining notes are on the crystal's structure and ground state.", "The crystal lies 14 meV per atom above another structure of this formula, one built by analogy with a form of NdTaO₄, in space group P2/c."], "on_the_method": {"known_error": "We have no test on bands as narrow as its holes', whose masses depend strongly on the functional, and whose real carriers often hop as small polarons."}}, "run_times": {"this_property": ["Our DFT code, r²SCAN single point with band energies, 5 runs (24 atoms, 32 k-points): from 13 s (bands at 55 k-points) to 43 s (bands at 320 k-points) on 16 vCPUs (AMD EPYC), summing to 2.4 min.", "Our DFT code, r²SCAN single point with band energies (24 atoms, 32 k-points, bands at 2 k-points): 13 s on 4 vCPUs (AMD EPYC).", "BoltzTraP2, band interpolation and Boltzmann transport (24 atoms, 13 bands, 559 irreducible k-points): 7 s on 4 vCPUs (Intel Xeon).", "Together these used 39 vCPU-minutes."]}}